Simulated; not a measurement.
{"material": "amorphous Sn₅₇In₂₀Si₁₄Zn₉ oxide", "nominal_atomic_percent": {"In": 7.12, "O": 64.41, "Si": 4.98, "Sn": 20.28, "Zn": 3.2}, "how_its_cells_were_made": "The learned potential PET-MAD-S 1.6 cooled 6 melts of about 99 atoms (starting temperature 3300 to 3900 K) at 72 to 86 K/ps, with its pressure corrected to DFT's, to 45% of their starting temperature, and then to 300 K in a few ps. VASP, in r²SCAN+rVV10 without spin, then relaxed each glass's atoms and volume at 0 K. Springs kept the hot anions from pairing. So fast a quench leaves more disorder than a real glass has, and the composition may really crystallise or unmix.", "cell": "Number 6 of 6. One cell's values scatter about the glass's.", "atoms_in_the_cell": {"In": 6, "O": 62, "Si": 5, "Sn": 20, "Zn": 3}, "structure": {"method": "A learned potential's quench, last relaxed in r²SCAN+rVV10 by our DFT code.", "cubic_cell_side_angstrom": 10.675, "positions_angstrom": {"In": [[9.19, 2.55, 0.07], [2.1, 9.42, 8.71], [7.11, 6.95, 1.31], [7.78, 0.84, 2.88], [8.79, 6.8, 4.55], [7.23, 10.0, 5.7]], "O": [[1.04, 3.17, 3.76], [3.98, 2.88, 10.02], [7.08, 4.93, 6.47], [5.29, 8.05, 5.51], [5.42, 10.28, 6.88], [2.36, 0.98, 1.56], [4.13, 8.33, 8.07], [0.86, 0.4, 4.46], [7.73, 5.87, 10.34], [3.79, 3.06, 2.57], [9.3, 3.31, 6.34], [8.84, 0.62, 1.17], [8.23, 8.17, 6.14], [5.87, 5.07, 1.65], [7.2, 7.52, 3.33], [10.43, 5.9, 3.4], [1.36, 7.91, 7.45], [7.71, 0.96, 6.94], [10.6, 2.9, 1.57], [0.92, 8.97, 2.6], [2.91, 4.93, 4.61], [3.54, 9.66, 10.42], [2.37, 5.1, 1.85], [6.45, 2.72, 2.82], [8.37, 3.95, 1.54], [8.83, 10.4, 4.36], [3.6, 9.72, 3.04], [3.35, 1.43, 4.77], [1.37, 4.45, 6.57], [6.57, 2.9, 0.19], [3.53, 6.06, 9.56], [3.06, 9.49, 6.0], [6.05, 3.36, 8.41], [5.85, 6.43, 8.31], [10.21, 10.65, 6.73], [3.71, 6.14, 6.86], [8.92, 6.13, 8.08], [10.43, 6.29, 6.07], [8.71, 2.35, 4.02], [8.99, 8.06, 0.79], [0.08, 5.92, 0.8], [0.49, 2.64, 8.16], [5.91, 1.92, 5.14], [9.13, 0.9, 9.33], [5.63, 0.68, 1.66], [5.56, 0.95, 9.42], [5.55, 4.69, 4.47], [9.66, 8.48, 8.96], [2.05, 7.39, 4.3], [1.67, 3.55, 10.42], [2.64, 0.6, 8.21], [0.7, 9.92, 10.38], [3.38, 2.85, 7.05], [2.11, 7.55, 0.77], [0.01, 8.77, 5.18], [6.16, 10.29, 3.91], [8.29, 4.88, 4.07], [8.86, 3.65, 8.97], [0.56, 5.77, 8.97], [5.75, 8.52, 1.32], [7.19, 9.62, 9.91], [4.22, 6.96, 2.93]], "Si": [[6.76, 3.72, 1.58], [5.49, 2.56, 9.67], [10.26, 10.36, 5.11], [4.28, 6.67, 8.3], [4.47, 9.0, 6.58]], "Sn": [[9.8, 3.86, 3.18], [1.91, 2.88, 1.76], [1.17, 6.88, 2.43], [4.23, 5.03, 3.03], [9.26, 9.84, 10.49], [2.35, 3.15, 5.3], [4.78, 1.4, 3.35], [9.5, 1.69, 7.51], [5.44, 10.1, 0.16], [9.57, 6.67, 10.02], [2.41, 2.44, 8.81], [2.12, 9.72, 1.16], [10.29, 4.59, 7.58], [10.03, 8.03, 7.06], [5.33, 8.49, 3.34], [7.24, 4.97, 8.49], [7.18, 3.49, 5.03], [2.03, 9.45, 4.31], [1.89, 5.61, 10.52], [1.9, 6.29, 5.94]], "Zn": [[5.51, 5.99, 5.88], [7.08, 0.2, 8.5], [4.54, 1.38, 6.51]]}}, "density": {"method": "The volume that VASP's r²SCAN+rVV10 gave after the learned potential's quench.", "known_error": "It was 4% from the measured density (root mean square) in 45 oxide glasses and dense films.", "g_per_cm3": 5.99}, "thermal_conductivity": {"method": "Calculated by the harmonic theory of Allen and Feldman, in r²SCAN+rVV10 without spin, by our plane-wave PAW DFT code. That relaxed the cell's atoms again at its volume, to 0.003 eV/Å, and found its force constants by perturbation theory, at 500 eV and Γ. They were interpolated to 4×4×4 wavevectors, with the long-ranged forces of the Born charges. A mode's diffusivity sums its couplings to the others by the heat flux, and we gave that sum's delta function a Gaussian's standard deviation of 1.2 meV, which is four spacings of the lower half of the modes. The modes have Bose–Einstein statistics, and the structure is frozen at every temperature. Anharmonicity, the long free paths of sound waves, any electrons' heat and a film's interfaces are left out.", "known_error": "It usually reads low, and it failed its check on films. For about 55 bulk oxide glasses at room temperature, it gave a median 0.8 of the measured value, and 0.65 to 1.1 for eight in ten. About a quarter of those were measured as diffusivities, which we multiplied by our own heat capacities. For 19 oxide and nitride films the median was 0.8 too, but that range was 0.5 to 1.6, and it predicted the changes between one laboratory's films no better than assuming none. In–Zn and In–Ga–Zn oxides read 0.45 to 0.75, and no oxide of Hf or Zr could be checked. Other temperatures are nearly unchecked, and the cold values can be much lower still, as Si₃N₄'s was at 100 K.", "cautions": ["Some of these results are doubtful; see the notes after them."], "at_300_k_w_per_m_k": 0.78, "along_x_y_and_z_at_300_k_w_per_m_k": [0.815, 0.763, 0.762], "by_temperature_w_per_m_k": {"100 K": 0.443, "150 K": 0.58, "200 K": 0.673, "250 K": 0.736, "300 K": 0.78, "400 K": 0.833, "500 K": 0.863, "600 K": 0.88}, "notes_on_the_results": {"cautions": ["In this cell, some interpolated modes away from Γ are imaginary, and are left out."]}}, "dielectric_response": {"method": "Perturbation theory in r²SCAN+rVV10 by our DFT code, on a shifted 2×2×2 mesh, with the ions' part from the harmonic modes at Γ. One soft mode can dominate that part in a cell.", "known_error": "These weren't themselves checked against measurements. In 356 oxide cells both constants were a median 2% above those of a method in VASP, whose static constant erred by about 25% against measured oxides. That one was 1.6 to 1.8 times too high for five of nine films with much La or Zr, and only 0.4 to 0.6 of the four highest measured constants, those of Nb₂O₅, SrTa₂O₆, LaLuO₃ and a bismuth borate.", "electronic_dielectric_constant": 4.04, "static_dielectric_constant": 16.0, "mean_born_charges_e": {"In": 3.36, "O": -2.02, "Si": 3.3, "Sn": 4.1, "Zn": 2.15}}, "run_times": ["r²SCAN+rVV10 relaxation, perturbation theory with a field and Allen–Feldman sums in our DFT code (96 atoms): 636 s on 16 vCPUs (AMD EPYC)."]}